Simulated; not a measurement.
{"series": "Mo(Cp)* (Cp is cyclopentadienyl, C5H5), on the clean faces of conductors", "what_changes": "the face", "about": "These values are gathered from the members' own records, and the series may have further members that aren't given here. A pair of members is compared in the methods that have both. The methods disagree on it if two put it in opposite orders, each by more than any stated margin, and it's otherwise too close to tell if one is within that margin. Signs are counted likewise. A percentage is null where the mean size is within the margin. Agreement between methods doesn't show that they're right.", "quantities": [{"quantity": "the energy of Mo(solid) + 5 CH4(g) → Mo(Cp)* + 7.5 H2(g), in eV", "methods_and_checks": ["Plane-wave PAW DFT. rev-vdW-DF2 made the structures and vibrations, from starts that learned potentials proposed, and r²SCAN+rVV10, optB88-vdW and RPBE are single points on those structures. optB88-vdW is close kin to rev-vdW-DF2, so their agreement shows little, and RPBE has no dispersion, so it binds large fragments too weakly. A star marks what is adsorbed. Each fragment is alone in its cell on a clean face, where a film that grows is crowded and rough. Energies are electronic, with no zero-point energy unless they say so. Against 9 binding energies of H, O and small molecules on Ru, Rh and Ir, derived from measurements, the mean absolute error was 0.33 eV (29% of the mean size) in rev-vdW-DF2, 0.49 (43%) in r²SCAN+rVV10, 0.33 (29%) in optB88-vdW and 0.29 (25%) in RPBE. In rev-vdW-DF2, all of them were too strong. RPBE's error is mostly that of NH₃ and two alkanes, which it binds too weakly or not at all. In rev-vdW-DF2, 7 differences between them of over 0.2 eV (0.61 on average) were 25% off, and 100% had the right sign. So rev-vdW-DF2 missed our pass mark (0.2 eV and 25%, with differences under 50% off and 85% right in sign). Trends between faces are barely tested. No measured case had a halogen, a precursor or a large ligand, or was on Mo or a compound. In all 26 whole reactions that were checked against tabulated enthalpies (of metal halides, carbonyls and RuO₄), all four methods put the way from the gaseous precursor to the film too far uphill, by a mean 1.6 to 1.9 eV a molecule (47% to 57% of the mean size). Their spread doesn't show this error, and how it's shared among the steps is unknown."], "members": [{"member": "Mo(110)", "note": "It has a ring that lies on the slab, and holds its Mo by only one carbon, so it's well on the way to splitting.", "rev-vdW-DF2": 4.66, "r²SCAN+rVV10": 5.26, "optB88-vdW": 4.72, "RPBE": 6.44}, {"member": "Mo(111)", "rev-vdW-DF2": 3.32, "r²SCAN+rVV10": 3.8, "optB88-vdW": 3.34, "RPBE": 4.63}, {"member": "Mo(321)", "rev-vdW-DF2": 3.78, "r²SCAN+rVV10": 4.27, "optB88-vdW": 4.0, "RPBE": 5.81}, {"member": "Mo₃Si(110)", "rev-vdW-DF2": 4.22, "r²SCAN+rVV10": 4.88, "optB88-vdW": 4.24, "RPBE": 5.47}, {"member": "Mo₅Si₃(110)", "rev-vdW-DF2": 4.21, "r²SCAN+rVV10": 4.78, "optB88-vdW": 4.22, "RPBE": 5.44}, {"member": "hexagonal MoSi₂(10-11)", "rev-vdW-DF2": 4.26, "r²SCAN+rVV10": 4.77, "optB88-vdW": 4.26, "RPBE": 5.43}, {"member": "tetragonal MoSi₂(110)", "rev-vdW-DF2": 5.0, "r²SCAN+rVV10": 5.65, "optB88-vdW": 4.93, "RPBE": 6.19}, {"member": "tetragonal MoSi₂(112)", "rev-vdW-DF2": 3.36, "r²SCAN+rVV10": 3.82, "optB88-vdW": 3.42, "RPBE": 4.55}, {"member": "β-Mo₂N(001)", "rev-vdW-DF2": 5.12, "r²SCAN+rVV10": 5.66, "optB88-vdW": 4.99, "RPBE": 6.38}], "agreement": {"margin": 0.05, "all methods but RPBE": {"on_each_member's_sign": {"agree": 9, "disagree": 0}, "on_each_pair's_order": {"agree": 31, "disagree": 0, "too_close_to_tell": 5}}, "all methods": {"on_each_member's_sign": {"agree": 9, "disagree": 0}, "on_each_pair's_order": {"agree": 26, "disagree": 6, "too_close_to_tell": 4}}, "r²SCAN+rVV10 against rev-vdW-DF2": {"on_each_member's_sign": {"agree": 9, "disagree": 0}, "on_each_pair's_order": {"agree": 31, "disagree": 0, "too_close_to_tell": 5}, "mean_difference": 0.551, "mean_absolute_difference_as_percent_of_the_mean_size": 13.1, "mean_absolute_difference_in_changes_between_members_as_percent_of_their_mean_size": 11.4}, "optB88-vdW against rev-vdW-DF2": {"on_each_member's_sign": {"agree": 9, "disagree": 0}, "on_each_pair's_order": {"agree": 32, "disagree": 0, "too_close_to_tell": 4}, "mean_difference": 0.0211, "mean_absolute_difference_as_percent_of_the_mean_size": 1.6, "mean_absolute_difference_in_changes_between_members_as_percent_of_their_mean_size": 13.8}, "RPBE against rev-vdW-DF2": {"on_each_member's_sign": {"agree": 9, "disagree": 0}, "on_each_pair's_order": {"agree": 27, "disagree": 5, "too_close_to_tell": 4}, "mean_difference": 1.38, "mean_absolute_difference_as_percent_of_the_mean_size": 32.7, "mean_absolute_difference_in_changes_between_members_as_percent_of_their_mean_size": 39.3}}}]}